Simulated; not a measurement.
{"property": "core-level binding energies and their shifts (XPS)", "surface": "GaN(0001), with OH on three in four of the top Ga atoms and H₂O on the rest", "species": "aniline (aniline), after a reaction on the surface. It has become C6H8N (with H from the slab, with no bond to the surface). Within the slab 1 O–H bond opened.", "structure_from": "r²SCAN+rVV10 in our DFT code relaxed it, after a search with a learned potential. That search was for the whole adsorbate and met this product on the way, so other products may lie lower, and the barrier to it wasn't calculated. In that functional it lies at -0.92 eV from the clean slab and the free adsorbate.", "series": ["Core levels of the products of the adsorption of aniline on hydroxylated (0001) faces of semiconductors, changing the compound", "Core levels of the products of the adsorption of aniline on GaN(0001), changing how the surface is ended"], "slab": "The slab was cut from the bulk crystal, with 4 bilayers, and H on three in four of the back's N atoms, which fills its bands. The lowest 2 bilayers and those H are held. The top's arrangement is the lowest in DFT of several that annealing with the learned potential PET-MAD-S proposed. Here its cell has 49 N, 48 Ga, 31 H, 12 O and 6 C in all, on 1.05 nm², which makes 0.95 of the added species per nm². The slab is undoped, so the field of the crystal's spontaneous polarisation isn't screened by carriers. The clean face is metastable, as a rearranged form of a slab of 132 atoms lies about 0.3 eV lower in r²SCAN+rVV10.", "definition": "A binding energy is the energy that takes one electron out of that atom's core shell, with the other electrons relaxed and the nuclei held, as in the main line of an X-ray photoelectron spectrum (XPS). It counts from the clean face's vacuum level, with the substrate's own lines held where they are on the clean face, as spectra are aligned in practice. A measured spectrum counts from the sample's Fermi level, and so lies several eV lower, so it's the distances between the lines here, the substrate's included, that compare with one. A shift is this line less the other, so that a positive one is a higher binding energy. Its initial-state part is the change in the depth of the shell's Kohn–Sham level without a hole, and its final-state part is the rest, which is negative where the hole is better screened. Satellites, multiplets and vibrations are left out.", "method": "Plane-wave PAW DFT in VASP 6.6.1, in r²SCAN, HSE06 and PBEsol, all on that one structure, with a cutoff of 450 eV, real-space projectors, Gaussian smearing of 0.05 eV, a shifted 2×2 mesh, and the Coulomb kernel cut off across the vacuum. The PAW files are N_GW, Ga_d, H, O and C. Each energy is the difference of two self-consistent total energies, with and without the hole (ΔSCF). The hole is spherical and has no spin, and the rest of the core is frozen. The runs have no spin. The electron leaves the slab. Our own classical correction turns the thin slab, with a hole in every cell, into a thick solid with one hole. It treats the hole as a charge in a layered dielectric (after Komsa and Pasquarello, Phys. Rev. Lett. 110, 095505, 2013), whose permittivity is the slab's own answer to a field in r²SCAN. With a hole the bands' fillings are held, with few or no empty bands, so VASP's warnings of too few bands and of their order are expected. The energy is minimised until a step gains under 3 meV, or for at most 16 steps (twice, if those still gain over 30), in PBEsol from the ground state's orbitals, and then in each other functional from the last one's. That aims at the state which grows out of the ground state, though where the hole pulls an empty level down, electrons can drift into it. HSE06 took one point of that mesh, plus r²SCAN's change from there to the whole mesh. Charges are Bader's, from critic2, and count the hole's own. They're only a rough guide to a shift, since a hole makes its atom's basin swell, and the border between two atoms of one element moves easily. So a species' gain of Bader electrons overstates what the hole draws from the slab, most of all where its atom is bonded to the surface. A bond here is a distance within about 0.4 Å of the sum of two covalent radii.", "scale": "The calculation gives only differences, so each functional is made to match one measured line of each element, which no shift depends on: N 1s at 405.52 eV in NH3 gas (as given by Jana and Herbert, 2023); C 1s at 290.84 eV in CH4 gas (as given by Wang and Chong, 2025); O 1s at 539.9 eV in H2O gas (as given by Ozaki et al., 2016); Ga 2p3/2 at 1116.4 eV from the Fermi level in gallium (as given by the X-Ray Data Booklet), with HSE06 made to match r²SCAN on GaMe3 gas instead. ", "known_errors": "Our lab check was on OH, water and small molecules on oxides, half of them on TiO₂. r²SCAN missed 14 measured shifts between two lines of one element in one sample by 0.30 eV on average, or 11% of their mean size (HSE06 by 0.31 eV and PBEsol by 0.29 eV), and by 1.1 at most, and had the right sign in 14 of the 14 of 0.2 eV or more. It missed 4 distances between lines of unlike elements by 0.34 eV on average, or 0.16% (HSE06 by 0.26 eV and PBEsol by 0.53 eV), and by 0.5 at most. That met our own marks. It had no case like this one, with such a species on this sort of substrate, so these values' errors may be larger. The scale of Ga is set in a metallic crystal, and carries over to other materials less well. On such scales r²SCAN's binding energies of gases were off from measurements by -0.1 to +0.1 eV for Sn, -1.2 to -0.3 eV for Ti, -1.1 to -0.3 eV for Cr, +0.3 to +0.4 eV for Fe and +0.2 to +0.9 eV for Co (at most 0.3%), and no other element was tested. A distance between such a line and another element's has that error too, and shifts between like compounds should be surer. On the molecules by which we chose the PAW files, r²SCAN's shifts differed on average from those of all-electron PySCF, whose whole core relaxes, by 0.04 eV for N (1%; 8 molecules; 0.02 eV in the final-state part alone), 0.05 eV for C (1%; 10 molecules; 0.03 eV in the final-state part alone), 0.03 eV for O (2%; 8 molecules; 0.05 eV in the final-state part alone) and 0.04 eV for Ga (2%; 4 molecules; 0.29 eV in the final-state part alone). In tests on a few insulators and semiconductors, a line moved by 0.03 eV on average and 0.16 at most with the holes twice as far apart, at the same coverage (21 holes, in PBEsol); by 0.03 eV on average and 0.10 at most with a thicker slab (9 holes, in PBEsol); by 0.01 eV on average and 0.08 at most with a finer k-mesh (15 holes, in PBEsol); by 0.03 eV on average and 0.13 at most with a cutoff of 600 eV and exact projectors (9 holes, in r²SCAN). Between our thin slabs of one compound, the distance of the substrate's own lines from each other varies by up to about 0.4 eV (0.7 in SrTiO₃). No shift of a surface species from a free molecule was checked against measurements, and such a one also has the error of the face's vacuum level. The lines are for this coverage, and include the field of the species in the other cells. In three PBEsol tests outside metals, a quarter of the coverage moved a line by 0.14 to 0.37 eV, or 14 to 27% of the species' change to the vacuum level. A line also depends on its structure: bonds 0.02 Å shorter moved one molecule's Hf 4f by 0.22 eV.", "substrate": {"about": "Its own lines are of a hole on one atom near the clean slab's middle, which is only 6 Å under its outermost atoms, moved by their initial-state shifts to the mean of that element's atoms there.", "doubt": "This polar slab has a field of its own, which tilted the inner levels by about 0.12 eV a bilayer in a PBEsol test of one ending. That lowers the top's lines against the substrate's own by roughly 0.2 eV, which isn't taken out, and can be most of a shift.", "binding_energy_eV": {"Ga 2p3/2": {"r²SCAN": 1122.23, "HSE06": 1122.35, "PBEsol": 1122.02}, "N 1s": {"r²SCAN": 402.21, "HSE06": 402.36, "PBEsol": 402.37}}, "standard_deviation_of_those_atoms'_levels_in_r²SCAN_eV": {"Ga": 0.08, "N": 0.02}, "electronic_permittivity_in_the_slab's_middle_in_r²SCAN": 5.5, "change_of_the_vacuum_level_from_the_clean_face's_in_r²SCAN_eV": -0.74}, "lines": [{"line": "N 1s", "atom": "N1", "which_is": "N in C6H8N (which has no bond to the surface), bonded to 3 H and C", "atoms_like_it_with_itself": 1, "bond_lengths_ang": {"H": [1.02, 1.06, 1.1], "C": [1.44]}, "hydrogen_bonds": ["donated to O, 1.44 Å from the H", "donated to O, 1.63 Å from the H", "donated to O, 1.96 Å from the H"], "height_over_the_clean_face's_outermost_heavy_atom_ang": 1.6, "binding_energy_eV": {"r²SCAN": 405.5, "HSE06": 405.64, "PBEsol": 405.39}, "shifts": [{"from": "the substrate's own line", "eV": {"r²SCAN": 3.29, "HSE06": 3.28, "PBEsol": 3.02}, "initial-state_part_in_r²SCAN_eV": 1.35, "final-state_part_in_r²SCAN_eV": 1.94}, {"from": "free aniline's N bonded to 2 H and C", "eV": {"r²SCAN": 0.22, "HSE06": 0.36, "PBEsol": 0.08}, "initial-state_part_in_r²SCAN_eV": 1.54, "final-state_part_in_r²SCAN_eV": -1.32}], "in_r²SCAN": {"bader_charge_without_and_with_the_hole_e": [-1.33, -1.31], "species'_gain_of_bader_electrons_with_the_hole": 0.17, "correction_for_the_hole's_images_already_included_eV": 3.8}}, {"line": "C 1s", "atom": "C2", "which_is": "C in C6H8N (which has no bond to the surface), bonded to 2 C and N", "atoms_like_it_with_itself": 1, "bond_lengths_ang": {"C": [1.39, 1.39], "N": [1.44]}, "height_over_the_clean_face's_outermost_heavy_atom_ang": 2.9, "binding_energy_eV": {"r²SCAN": 291.25, "HSE06": 291.39, "PBEsol": 291.24}, "shifts": [{"from": "free aniline's C bonded to N and 2 C", "eV": {"r²SCAN": -0.08, "HSE06": -0.02, "PBEsol": -0.17}, "initial-state_part_in_r²SCAN_eV": 0.98, "final-state_part_in_r²SCAN_eV": -1.06}], "in_r²SCAN": {"bader_charge_without_and_with_the_hole_e": [0.31, -0.88], "species'_gain_of_bader_electrons_with_the_hole": 0.1, "correction_for_the_hole's_images_already_included_eV": 4.07}}, {"line": "C 1s", "atom": "C3", "which_is": "C in C6H8N (which has no bond to the surface), bonded to H and 2 C", "atoms_like_it_with_itself": 5, "bond_lengths_ang": {"H": [1.08], "C": [1.39, 1.39]}, "height_over_the_clean_face's_outermost_heavy_atom_ang": 4.4, "binding_energy_eV": {"r²SCAN": 290.24, "HSE06": 290.36, "PBEsol": 290.22}, "shifts": [{"from": "free aniline's C bonded to H and 2 C (the mean of 2 such atoms, at 290.08 eV in r²SCAN)", "eV": {"HSE06": 0.21, "PBEsol": 0.08}, "initial-state_part_in_r²SCAN_eV": 1.0, "final-state_part_in_r²SCAN_eV": -0.84}], "in_r²SCAN": {"bader_charge_without_and_with_the_hole_e": [0.06, -1.24], "species'_gain_of_bader_electrons_with_the_hole": 0.08, "range_of_the_like_atoms'_initial-state_shifts_from_this_one_eV": [-0.11, 0.08], "correction_for_the_hole's_images_already_included_eV": 4.14}}, {"line": "O 1s", "atom": "O4", "which_is": "surface O bonded to H and Ga", "atoms_like_it_with_itself": 1, "bond_lengths_ang": {"H": [0.98], "Ga": [1.83]}, "hydrogen_bonds": ["donated to O, 1.79 Å from the H", "accepted from N, 1.44 Å from the H"], "height_over_the_clean_face's_outermost_heavy_atom_ang": 0.0, "binding_energy_eV": {"r²SCAN": 536.02, "HSE06": 536.01, "PBEsol": 535.98}, "in_r²SCAN": {"bader_charge_without_and_with_the_hole_e": [-1.32, -0.8], "correction_for_the_hole's_images_already_included_eV": 3.44}}], "agreement_of_the_functionals": {"shifts_whose_sign_they_agree_on": 1, "shifts_whose_sign_they_disagree_on": 0, "other_shifts_within_0.1_eV_of_zero_in_one_or_more": 3, "their_mean_span": "0.21 eV, or 22% of the shifts' mean size"}, "clean_face's_top_atoms'_binding_energies_in_r²SCAN_eV": ["O bonded to 2 H and Ga, 0.0 Å deep: 538.25", "N bonded to 4 Ga, 2.5 Å deep: 402.23", "O bonded to H and Ga, 0.0 Å deep: 536.27"], "structure": {"about": "In Å, with z along the outward normal. The atoms with lines are numbered, and the rest of the species and the slab's nearest atoms follow.", "cell_ang": [[11.006, 0.0, 0.0], [-5.503, 9.531, 0.0], [0.0, 0.0, 28.0]], "atoms": ["N1 0.00 0.00 0.00", "C2 -0.32 -0.41 1.34", "C3 -1.37 -2.00 2.78", "O4 -1.94 0.23 -1.62", "H -0.90 0.13 -0.63", "C 0.08 0.34 2.43", "C -0.26 -0.08 3.71", "C -0.98 -1.26 3.89", "C -1.05 -1.59 1.50", "H 0.55 -0.73 -0.53", "H 0.52 0.88 -0.09", "H 0.64 1.26 2.28", "H 0.05 0.50 4.57", "H -1.24 -1.59 4.89", "H -1.94 -2.92 2.92", "H -1.36 -2.15 0.62", "H -2.76 0.73 -1.41", "O 1.29 -1.74 -1.58", "Ga -1.67 0.16 -3.44", "O 1.33 1.85 -1.59", "H 1.08 -2.68 -1.39", "H 2.20 1.44 -1.41", "O -2.03 -3.01 -1.61", "H -2.00 -3.93 -1.30", "O -4.29 1.64 -1.61", "H -3.44 -2.33 -1.44", "N -2.58 1.76 -4.09", "Ga 1.11 -1.48 -3.42", "N -2.56 -1.44 -4.10", "O -4.31 -1.79 -1.60", "N 0.18 0.12 -4.01", "H -5.08 1.18 -1.27", "H 3.28 -2.52 -1.25", "H 1.25 3.92 -1.33", "Ga -4.41 1.73 -3.44", "H 3.91 -0.38 -1.15", "O -1.58 3.66 -1.62", "Ga 1.12 1.73 -3.42", "Ga -4.39 -1.47 -3.52"]}, "run_times": ["the ground state of a slab in VASP, in PBEsol and then r²SCAN, with its answer to a field (146 atoms): 2,208 s on 16 vCPUs (Intel Xeon).", "the ground state of a slab in VASP, in PBEsol and then r²SCAN and then HSE06 (146 atoms): 4,025 s on 16 vCPUs (AMD EPYC).", "a core hole of a slab in VASP, in PBEsol and then r²SCAN, 4 runs (146 atoms): 684 to 895 s each on 16 vCPUs (AMD EPYC, Intel Xeon).", "a core hole of a slab in VASP, in PBEsol and then r²SCAN and then HSE06, 4 runs (146 atoms): 2,809 to 3,822 s each on 16 vCPUs (AMD EPYC, Intel Xeon)."]}